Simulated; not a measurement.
{"property": "hyperfine couplings of a paramagnetic defect, as ESR and ENDOR would see them", "host": "diamond", "formula": "C", "defect": "Al on a site of C next to Al on a site of C", "symbol": "Al_C–Al_C", "charge": 1, "spin_S": "1/2", "method": "Every coupling is calculated by DFT, and not measured, in the plane-wave PAW program VASP 6.6.1 (a patched build), with the tensors as in Szász, Hornos, Marsman and Gali (Phys. Rev. B 88, 075202). Each is under its method's name: the screened hybrid HSE06; DD-PBE0, an unscreened hybrid with a share of 1/ε∞ = 0.173 of exact exchange (with ε∞ from r²SCAN in our DFT code); the meta-GGA r²SCAN; or the GGA PBEsol. With less exact exchange a trapped carrier tends to spread further. The cell has 216 sites, on r²SCAN's lattice from our DFT code, with the Γ point alone, a cutoff of 400 eV and the PAW files Al_GW and C. The starting structure and the spin came from an earlier search over sites, shapes and spins, in r²SCAN and HSE06 in our DFT code. HSE06 relaxed it at that spin, aiming at forces under 0.05 eV/Å. Each method was then made self-consistent at that one structure and spin, from HSE06's orbitals. The contact term includes VASP's perturbative term for the core's polarisation at C, which VASP finds with a GGA's potential in every method. It leaves out the frozen core's polarisation at Al. The calculation is scalar-relativistic, with no spin–orbit coupling, and so has no g shift and no orbital term. It has no vibrations either. Nuclear spins, moments and abundances are from EasySpin's table, after Stone (IAEA INDC(NDS)-0658 and 0650).", "lab_check": "For nuclei other than transition-metal guests' own, the method passed its check against 73 measured couplings of 45 centres: HSE06's median error in a coupling's size was 7%, with 65 within 30%. DD-PBE0's was 7%, r²SCAN's 10% and PBEsol's 19%. HSE06's median error in 16 measured quadrupole couplings' sizes was 8%, and 58 of 71 centres had the point group of their source's model. Signs weren't checked, and many of the measured values were read from abstracts or from others' tables. Another 8 measured centres have no finished calculation.", "known_error": "In tests in HSE06 on a few centres, the largest coupling of the atom with the most spin changed by up to 7% in a cell twice as large (5 centres, in SiC, AlN, Si₃N₄ and HfO₂), by up to 3% with a higher cutoff and finer grids (9 centres), and by under 1% when relaxed further (10). In the first two of those tests, weaker couplings changed by up to 11% and 6%. All of those were at the Γ point. For five more centres in smaller cells of InGaZnO₄, In₂O₃ and ZnO, three of them at a mean-value point, the higher cutoff and finer grids changed none by over 4%. In narrower gaps the spin reaches further, and the errors are larger: for Se⁺ in Si, in PBEsol, 512 sites on a mesh changed the nearest Si's coupling by about 20%, and a weaker one by over a factor of two. Each PAW file was tested on a few small radicals or free ions, against all-electron X2C in PySCF in the same functional, with the coupling's operator by our own code. Each isotope below has VASP's error in a for the worst test with s-like spin, and for the worst with pure p or d spin, whose a comes from polarisation alone, where there was such a test. Those errors are percentages of the all-electron HSE06 value, and a positive one lies on the side away from zero. With p or d spin, much of r²SCAN's and PBEsol's difference from HSE06 in a is this error in the core's treatment, so b and the atoms' spins compare the functionals more fairly. The field gradients weren't tested in that way. Quadrupole couplings of B, Zn, Ga, Ge and In may be somewhat off. Searching 61 defects again, with three times the random moves, found a lower state at 7 of their 183 stable charges (4%).", "definitions": "Couplings are for H = S·A·I, with the state's whole spin S, and include the sign of the isotope's magnetic moment. The isotropic part a is the contact term. The axial part b is half of the dipolar principal value of largest size, so an axial tensor has a + 2b along its axis and a − b across it. At g = 2, 28.0 MHz splits a line by 1 mT. Vzz is the electric field gradient's principal value of largest size, and η is |Vxx − Vyy|/|Vzz|. In the methods other than HSE06, b and Vzz are from the principal values whose axes lie nearest to HSE06's. An atom's spin is the net spin, in electrons, of all the space that is nearer to it than to any other atom, so a vacancy's is shared among its neighbours. The parts by angular momentum are those within its PAW sphere, which misses much of a diffuse orbital and can take in some of a neighbour's. Places are in Å from the defect's middle. They and the axes are in the Cartesian frame of the primitive cell below. A small v is a vacancy.", "notes": ["The quadrupole coupling of Al may be somewhat too small, through its PAW file."], "structure_in_HSE06": {"in_words": "One Al lies 0.43 Å from a 4-fold site of C, with 6 C at 1.86 to 2.30 Å and 1 Al at 2.19 Å. One Al lies between the sites, with 9 C at 1.78 to 2.13 Å and 1 Al at 2.19 Å. A 4-fold site of C is empty, 1.11 Å from the Al and 1.08 Å from the Al. Those two atoms are 2.19 Å apart.", "atoms_as_element_x_y_z_spin": ["Al -0.62 0.62 -0.66 0.05", "Al 0.62 -0.62 0.64 0.00", "C 0.94 -0.94 -1.09 0.03", "C -1.10 -0.95 0.95 0.01", "C 0.95 1.10 0.95 0.01", "C -1.87 -0.13 -1.82 0.07", "C 0.13 1.87 -1.82 0.07", "C 1.85 0.08 1.86 0.00", "C -0.08 -1.85 1.86 0.00", "C 1.84 -1.84 -0.06 0.00", "C -1.87 1.87 0.14 0.35", "C 0.88 -0.88 2.73 0.00", "C 2.72 -0.88 0.89 0.00", "C 0.88 -2.72 0.89 0.00"]}, "spin_on_all_atoms_by_element": {"HSE06": {"Al": 0.05, "C": 0.95}, "DD-PBE0": {"Al": 0.05, "C": 0.95}, "r²SCAN": {"Al": 0.05, "C": 0.95}, "PBEsol": {"Al": 0.05, "C": 0.95}}, "isotopes": {"²⁷Al": {"I": "5/2", "γ/2π_MHz/T": 11.103, "Q_barn": 0.1466, "natural_abundance_percent": 100.0, "tests_on_radicals": {"with s-like spin": {"all_electron_a_in_HSE06_MHz": 640, "VASP's_error_percent": {"HSE06": -1, "r²SCAN": -5, "PBEsol": 0}}, "with pure p spin": {"all_electron_a_in_HSE06_MHz": -118, "VASP's_error_percent": {"HSE06": 4, "r²SCAN": 11, "PBEsol": -4}}, "VASP's_error_in_b_in_HSE06_percent": 0}}, "¹³C": {"I": "1/2", "γ/2π_MHz/T": 10.708, "natural_abundance_percent": 1.07, "tests_on_radicals": {"with s-like spin": {"all_electron_a_in_HSE06_MHz": 288, "VASP's_error_percent": {"HSE06": 1, "r²SCAN": 9, "PBEsol": 5}}, "with pure p spin": {"all_electron_a_in_HSE06_MHz": 83.2, "VASP's_error_percent": {"HSE06": 5, "r²SCAN": 40, "PBEsol": 19}}, "VASP's_error_in_b_in_HSE06_percent": 3}}}, "about_the_shells": "No symmetry was imposed on the runs. The approximate point group has those of the crystal's operations that keep the nearby atoms within 0.07 Å (0.2 Å in a flexible network, if its bonds match), and the main spins and their couplings within 15%, in HSE06 or on a mesh if one was run. Spins and tensors are averaged over it, since the supercell and its k-point often have less symmetry than the defect. Where they split like nuclei by more than that, the group found is too low. A shell is the nuclei of one element that lie about as far from the defect's middle and whose principal values match within about 5% of the largest, by symmetry or by chance. Its values are their mean, and its place, neighbours and axis are those of one of them. Only the defect's own atoms, those with the most spin and the most strongly coupled are given, and none that lies nearly as close to the defect's image in the next cell. The values are for one frozen structure, whose spin can be gathered on fewer atoms than ESR finds. A real centre that hops or tunnels between like distortions shows their average, and one on another of the host's sites may differ.", "approximate_point_group": "Cs", "shells": [{"nucleus": "²⁷Al", "count": 1, "role": "the defect's own", "place_Å": "-0.62 0.62 -0.66", "from_the_nearest_atom_with_the_most_spin_Å": 1.94, "neighbours": "6 C at 1.86 to 2.30 Å and 1 Al at 2.19 Å", "spin_on_each_atom": {"HSE06": 0.051, "DD-PBE0": 0.05, "r²SCAN": 0.043, "PBEsol": 0.048}, "spin_in_its_sphere_in_HSE06": {"s": -0.007, "p": 0.032, "d": 0.031}, "isotropic_a_MHz": {"HSE06": -72.9, "DD-PBE0": -61.1, "r²SCAN": -44.5, "PBEsol": -25.3}, "axial_b_MHz": {"HSE06": 15.2, "DD-PBE0": 14.2, "r²SCAN": 11.9, "PBEsol": 11.7}, "principal_values_in_HSE06_MHz": [-90.0, -86.1, -42.6], "axis_of_b_in_HSE06": "-0.40 0.40 0.82", "quadrupole_coupling_eQVzz/h_MHz": {"HSE06": -14.6, "DD-PBE0": -14.1, "r²SCAN": -12.7, "PBEsol": -13.0}, "η_in_HSE06": 0.31}, {"nucleus": "²⁷Al", "count": 1, "role": "the defect's own", "place_Å": "0.62 -0.62 0.64", "from_the_nearest_atom_with_the_most_spin_Å": 3.56, "neighbours": "9 C at 1.78 to 2.13 Å and 1 Al at 2.19 Å", "spin_on_each_atom": {"HSE06": 0.004, "DD-PBE0": 0.004, "r²SCAN": 0.004, "PBEsol": 0.005}, "spin_in_its_sphere_in_HSE06": {"s": -0.001, "p": 0.003, "d": 0.003}, "isotropic_a_MHz": {"HSE06": -6.67, "DD-PBE0": -6.15, "r²SCAN": -4.13, "PBEsol": -3.99}, "axial_b_MHz": {"HSE06": 1.55, "DD-PBE0": 1.65, "r²SCAN": 1.6, "PBEsol": 1.88}, "principal_values_in_HSE06_MHz": [-8.57, -7.85, -3.57], "axis_of_b_in_HSE06": "-0.44 0.44 0.78", "quadrupole_coupling_eQVzz/h_MHz": {"HSE06": 9.56, "DD-PBE0": 9.5, "r²SCAN": 8.79, "PBEsol": 9.46}, "η_in_HSE06": 0.3}, {"nucleus": "¹³C", "count": 1, "role": "the one with the most spin in HSE06", "place_Å": "-1.87 1.87 0.14", "neighbours": "3 C at 1.50 to 1.51 Å and 1 Al at 1.94 Å", "spin_on_each_atom": {"HSE06": 0.346, "DD-PBE0": 0.321, "r²SCAN": 0.285, "PBEsol": 0.255}, "spin_in_its_sphere_in_HSE06": {"s": 0.017, "p": 0.222}, "isotropic_a_MHz": {"HSE06": 69.6, "DD-PBE0": 60.9, "r²SCAN": 68.2, "PBEsol": 41.9}, "core's_part_of_a_in_HSE06_MHz": -47.4, "axial_b_MHz": {"HSE06": 41.2, "DD-PBE0": 38.4, "r²SCAN": 34.9, "PBEsol": 30.1}, "principal_values_in_HSE06_MHz": [152, 28.7, 28.0], "axis_of_b_in_HSE06": "-0.56 0.56 0.61"}, {"nucleus": "¹³C", "count": 2, "place_Å": "-1.87 -0.13 -1.82", "from_the_nearest_atom_with_the_most_spin_Å": 2.8, "neighbours": "3 C at 1.50 to 1.53 Å and 1 Al at 1.86 Å", "spin_on_each_atom": {"HSE06": 0.071, "DD-PBE0": 0.069, "r²SCAN": 0.064, "PBEsol": 0.062}, "spin_in_its_sphere_in_HSE06": {"s": 0.004, "p": 0.046}, "isotropic_a_MHz": {"HSE06": 17.4, "DD-PBE0": 15.4, "r²SCAN": 15.9, "PBEsol": 10.8}, "core's_part_of_a_in_HSE06_MHz": -9.62, "axial_b_MHz": {"HSE06": 8.88, "DD-PBE0": 8.67, "r²SCAN": 8.28, "PBEsol": 7.57}, "principal_values_in_HSE06_MHz": [35.2, 8.68, 8.37], "axis_of_b_in_HSE06": "0.37 0.60 0.71"}, {"nucleus": "¹³C", "count": 2, "place_Å": "-1.79 3.59 1.82", "from_the_nearest_atom_with_the_most_spin_Å": 2.4, "neighbours": "4 C at 1.53 to 1.54 Å", "spin_on_each_atom": {"HSE06": 0.035, "DD-PBE0": 0.034, "r²SCAN": 0.033, "PBEsol": 0.029}, "spin_in_its_sphere_in_HSE06": {"s": 0.003, "p": 0.025}, "isotropic_a_MHz": {"HSE06": 16.1, "DD-PBE0": 14.6, "r²SCAN": 16.1, "PBEsol": 11.3}, "core's_part_of_a_in_HSE06_MHz": -5.25, "axial_b_MHz": {"HSE06": 5.17, "DD-PBE0": 4.96, "r²SCAN": 4.89, "PBEsol": 4.25}, "principal_values_in_HSE06_MHz": [26.4, 11.0, 10.8], "axis_of_b_in_HSE06": "-0.47 0.62 0.63"}, {"nucleus": "¹³C", "count": 1, "place_Å": "-3.57 3.57 0.02", "from_the_nearest_atom_with_the_most_spin_Å": 2.4, "neighbours": "4 C at 1.53 to 1.56 Å", "spin_on_each_atom": {"HSE06": 0.033, "DD-PBE0": 0.031, "r²SCAN": 0.031, "PBEsol": 0.027}, "spin_in_its_sphere_in_HSE06": {"s": 0.003, "p": 0.024}, "isotropic_a_MHz": {"HSE06": 15.7, "DD-PBE0": 14.4, "r²SCAN": 16.2, "PBEsol": 11.3}, "core's_part_of_a_in_HSE06_MHz": -4.86, "axial_b_MHz": {"HSE06": 4.65, "DD-PBE0": 4.48, "r²SCAN": 4.42, "PBEsol": 3.87}, "principal_values_in_HSE06_MHz": [25.0, 11.2, 10.9], "axis_of_b_in_HSE06": "-0.60 0.60 0.53"}, {"nucleus": "¹³C", "count": 1, "place_Å": "0.94 -0.94 -1.09", "from_the_nearest_atom_with_the_most_spin_Å": 4.17, "neighbours": "3 C at 1.49 to 1.63 Å and 2 Al at 1.79 to 2.26 Å", "spin_on_each_atom": {"HSE06": 0.032, "DD-PBE0": 0.034, "r²SCAN": 0.035, "PBEsol": 0.037}, "spin_in_its_sphere_in_HSE06": {"s": 0.002, "p": 0.022}, "isotropic_a_MHz": {"HSE06": 8.99, "DD-PBE0": 8.64, "r²SCAN": 10.0, "PBEsol": 7.29}, "core's_part_of_a_in_HSE06_MHz": -4.88, "axial_b_MHz": {"HSE06": 4.29, "DD-PBE0": 4.51, "r²SCAN": 4.73, "PBEsol": 4.77}, "principal_values_in_HSE06_MHz": [17.6, 4.86, 4.55], "axis_of_b_in_HSE06": "-0.54 0.54 0.65"}, {"nucleus": "¹³C", "count": 1, "place_Å": "-2.66 2.66 -0.86", "from_the_nearest_atom_with_the_most_spin_Å": 1.5, "neighbours": "4 C at 1.50 to 1.56 Å", "spin_on_each_atom": {"HSE06": 0.003, "DD-PBE0": 0.004, "r²SCAN": 0.003, "PBEsol": 0.008}, "spin_in_its_sphere_in_HSE06": {"s": -0.002, "p": -0.001}, "isotropic_a_MHz": {"HSE06": -12.4, "DD-PBE0": -10.9, "r²SCAN": -10.2, "PBEsol": -7.32}, "core's_part_of_a_in_HSE06_MHz": -0.13, "axial_b_MHz": {"HSE06": 1.75, "DD-PBE0": 1.75, "r²SCAN": 1.72, "PBEsol": 1.69}, "principal_values_in_HSE06_MHz": [-14.8, -13.6, -8.96], "axis_of_b_in_HSE06": "-0.63 0.63 0.45"}], "agreement_between_methods": {"about": "Each is against HSE06. The overlap is 1 − Σ|s − s′|/Σ(|s| + |s′|) over all atoms, and is 1 where their spins are the same. The counts and the mean are over the shells above that have a principal value of 5 MHz or more in HSE06, and the mean is of the changes' sizes, in the principal value whose axis lies nearest to that of HSE06's largest.", "DD-PBE0": {"overlap_of_the_atoms'_spins": 0.97, "shells_with_the_same_sign_of_a": "8 of 8", "same_strongest_shell": true, "mean_change_in_the_largest_principal_value_percent": 8}, "r²SCAN": {"overlap_of_the_atoms'_spins": 0.91, "shells_with_the_same_sign_of_a": "8 of 8", "same_strongest_shell": true, "mean_change_in_the_largest_principal_value_percent": 14}, "PBEsol": {"overlap_of_the_atoms'_spins": 0.87, "shells_with_the_same_sign_of_a": "8 of 8", "same_strongest_shell": true, "mean_change_in_the_largest_principal_value_percent": 29}}, "host_crystal": {"space_group": "Fd-3m", "primitive_cell_Å": ["0.0000 1.7799 -1.7799", "-1.7799 -1.7799 0.0000", "0.0000 1.7799 1.7799"], "supercell_matrix": [[-3, 0, 3], [-3, 0, -3], [-3, -6, -3]], "nearest_image_Å": 10.7}, "run_times": ["a rough start in PBEsol or PBEsol+U, an HSE06 relaxation, and the couplings in HSE06 and then in the three other methods, in VASP (216 atoms): 3,332 s on 16 vCPUs (AMD EPYC)."]}